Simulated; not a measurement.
{"formula": "CaNiSiN", "space_group": "P4/nmm", "property": "optical response and colour of a metal", "method": {"name": "r²SCAN", "program": "dft", "known_error": "In our tests on 21 metals, its reflectance near 633 nm missed the measured one by 4 percentage points in the median, but by 19 to 28 in copper, TiN and AuAl₂, and in an earlier test by 38 in VN."}, "notes": ["The spectrum is that of independent particles, without local fields or spin–orbit coupling. The free electrons' damping isn't calculated, but taken as 0.1 eV. The transitions between bands are smeared by 0.1 eV, and their lifetimes, which would smooth peaks and dips, are left out.", "A reflectance is a flat surface's at normal incidence, and the colour is that of its mirror reflection in daylight. They and ε are means over polarisations. The film is free-standing and has that mean ε, and the sunlight is AM1.5G. The sphere is far smaller than the wavelength, and a value for a range is a mean over photon energy.", "The lowest plasmon is taken as the first energy at which ε₁ rises through zero with an ε₂ under 2, or under 5 if that zero is sharp. The strongest peak of energy loss can lie far higher. Over 8 eV ε₁ often grazes zero, so the plasmon can be many eV wide, and another zero could have counted. Its energy hasn't been tested against measurement."], "values": {"unscreened_plasma_energy_of_free_electrons_eV": 3.48, "least_unscreened_plasma_energy_over_polarisations_eV": 2.54, "polarisation_of_plasmon_and_onset": "across c", "lowest_plasmon_eV": 11.94, "interband_onset_eV": 0.46, "reflectance_percent": {"450 nm": 30, "550 nm": 33, "633 nm": 36, "650 nm": 37}, "permittivity_at_633_nm": {"ε1": 4.6, "ε2": 6.1}, "interband_ε2": {"0.5 eV": 1.6, "0.75 eV": 9.0, "1 eV": 12, "1.25 eV": 9.2, "1.5 eV": 4.6, "2 eV": 5.8, "3 eV": 6.4, "5 eV": 6.2}, "colour_CIELAB": {"L*": 65, "a*": -1, "b*": 4, "C*": 4}, "sunlight_absorbed_by_an_opaque_piece_percent": 62, "daylight_through_a_10_nm_film_percent": 50, "width_of_hyperbolic_range_eV": 0.0, "absorption_of_a_small_sphere_in_water_um2_per_um3": {"400 to 700 nm": 19, "700 to 1350 nm": 9.6}, "mean_interband_ε2_from_800_to_2500_nm": 8.2}, "structure": {"origin_choice": 2, "cell": {"a": 3.592, "c": 8.622}, "sites": [["Ca", "2c", 0.25, 0.25, 0.3636], ["Ni", "2a", 0.75, 0.25, 0], ["Si", "2c", 0.25, 0.25, 0.8371], ["N", "2c", 0.25, 0.25, 0.6415]], "relaxed_in": "r²SCAN", "starting_structure": "a calculated one, made by putting other elements into a structure from the Materials Project or the Crystallography Open Database and relaxing it with the learned potential PET-OMat"}, "ground_state": {"method": "r²SCAN", "program": "dft", "energy_above_hull_meV_per_atom": 4, "magnetic_order": "none"}, "notes_on_the_results": {"notes": ["The free electrons' plasma energy is 3.48 eV (3.9 across c and 2.5 along c). The plasmon is given for light polarised across c, where the crystal conducts best. That polarisation's ε₁ first rises through zero at 1.54 eV, but with an ε₂ of 6.4 that is too damped to count as a plasmon. The lowest zero that is sharp, or has little loss, is the plasmon at 11.94 eV.", "Up to 8 eV, the mean ε₂ of the transitions between bands has local peaks of 12 at 1.0 eV, 8.2 at 2.5 eV and 7.4 at 4.0 eV. For light polarised across c, the ε₂ of the transitions between bands first reaches 1 at 0.46 eV. A clear window, in which it stays under 1 just above the plasmon, is looked for only where the plasmon lies under 5 eV.", "At 633 nm, depending on the polarisation, it reflects 37% across c and 34% along c, a contrast of 4 points by the unrounded values.", "Between 0.5 and 5 eV, a small sphere of it in water absorbs with its most prominent peak at 1.48 eV, where its cross-section for each volume is 16 μm² per μm³ and ε is −2.0 + 6.8i for the polarisation that absorbs most. By 5 eV that cross-section has risen further, to 43. The sphere's plasmon needs ε₁ near −3.5 and a small ε₂.", "From 5.09 eV to 6.54 eV, ε₁ is negative for one polarisation and positive for another, and that is the widest of several such stretches. But to count as hyperbolic it has to be larger in size than ε₂ in both, and no such range is 0.05 eV wide. Within that stretch it comes nearest at 5.64 eV, where ε is 2.6 + 4.1i across c and −1.6 + 6.2i along c."]}, "run_times": {"this_property": ["r²SCAN single point with independent-particle optics (8 atoms, 576 k-points, 55 empty bands, k·p interpolation between the k-points): 6.7 min on 4 vCPUs (AMD EPYC)."]}}